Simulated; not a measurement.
{"molecule": "Zr(OH)", "what": "The cross section and rate for the ionisation of hydroxozirconium by electrons, with its polarisability, in the gas", "formula": "HOZr", "ligands": {"OH": "hydroxo"}, "about": "Each species is calculated as one molecule in vacuum, in its lowest form found. Molecules are chosen to fill series, and some have never been made.", "series": ["The ions of M(OH), in the gas", "The ions of ZrX, in the gas", "The ions of ZrFₙ(OH), in the gas", "The ions of ZrClₙ(OH), in the gas", "The ions of Zr(NMe2)ₙ(OH), in the gas", "The ions of Zr(OH)ₙ, in the gas"], "method": {"structure": "The lowest form found of the neutral, a doublet, from starts that the learned potential OrbMol-v2 proposed. It was relaxed in ωB97X-D3(BJ), in PySCF.", "cross_section": "The binary-encounter-Bethe (BEB) model of Kim and Rudd (Phys. Rev. A 50, 3954), a formula with no fitted constant, on the binding and kinetic energies of Hartree–Fock orbitals from PySCF 2.15.1. Those are in def2-TZVP. The level with the largest share (83%) of the orbital that ωB97X-D3(BJ)'s ion lacks is moved to ωB97M-V's vertical ionisation energy, as is any that lies above that, and the others keep Hartree–Fock's energies, which are often too deep. The rates depend strongly on those levels, so they're rougher than the peak. It's the total over all the ions that a collision gives, but leaves out excitation followed by autoionisation. Orbitals of like energies are listed together. Atoms beyond Ne have that basis uncontracted, and SBKJC core potentials, after Huo and Kim (Chem. Phys. Lett. 319, 576). Ionisation from those cores is left out.", "on_G₀W₀'s_levels": "The same sum, on ωB97X-D3(BJ)'s orbitals in that basis, with their binding energies from PySCF's G₀W₀ (density-fitted, by analytic continuation), and with no level moved. Each estimates a band of the photoelectron spectrum, without spin–orbit coupling, though beyond about 20 eV a real band often breaks up into satellites. Levels that DFT puts deeper than 40 eV only keep DFT's energies, and are marked so. A level's make-up is Löwdin's, in the free atoms' orbitals. Each spin has levels of its own, which only roughly stand for the ion's multiplets.", "dipole_and_polarisability": "ωB97M-V without its VV10 term, in PySCF, with all electrons in x2c-TZVPPall and diffuse functions. The polarisability is the electronic part alone, from the dipole in small static fields."}, "checks_against_measurements": ["On 1 measured peak cross section of a transition metal's compound, BEB on Hartree–Fock's levels is off by 0.30 Å² (2.0%), but that is too few to judge. BEB on G₀W₀'s levels is off by 9.7%.", "The rates, and the cross sections away from the peak, aren't checked.", "On 23 measured first photoelectron bands of transition metals' compounds (mostly closed shells), G₀W₀ is off by a mean of 0.25 eV (2.6%) and at most 0.7 eV, which passes the limit of 5% that was set beforehand. Their deeper levels aren't checked.", "On 16 measured polarisabilities (of hydrides, halides, three metallocenes and OsO4), ωB97M-V is off by a mean of 0.31 Å³ (3.6%), which passes the limit of 6% that was set beforehand, as do its trends. It had no case like this one, so this counts as unchecked."], "doubts": ["Some of these results are doubtful; see the notes after them."], "vertical_ionisation_energy_eV": {"ωB97M-V": 6.22, "PBE0-D3(BJ)": 6.01, "r²SCAN-D4": 6.02, "B2GP-PLYP-D3(BJ)": 6.14, "CCSD(T)": 6.37}, "Hartree–Fock_orbitals_[binding_eV,kinetic_eV,electrons]": [[5.6, 7.3, 1, "moved to the ionisation energy"], [6.8, 17.0, 1], [9.1, 39.9, 1], [14.3, 56.2, 4], [18.9, 56.6, 2], [34.9, 73.2, 2], [40.1, 41.9, 2], [42.3, 41.6, 3], [42.9, 42.6, 1], [68.9, 27.7, 2], [559.5, 794.4, 2]], "BEB_cross_section_Å²": {"8 eV": 1.07, "10 eV": 2.32, "12 eV": 3.35, "15 eV": 4.48, "20 eV": 5.91, "30 eV": 7.3, "50 eV": 7.9, "70 eV": 7.77, "100 eV": 7.24, "200 eV": 5.54, "500 eV": 3.21, "1000 eV": 1.94}, "its_peak": {"eV": 54, "Å²": 7.91}, "BEB_rate_coefficient_for_Maxwellian_electrons_m³_per_s": {"kT = 2 eV": {"value": 2.5e-15, "with_the_methods'_highest_and_lowest_ionisation_energies": [2.3e-15, 2.7e-15]}, "kT = 3 eV": {"value": 9.5e-15, "with_the_methods'_highest_and_lowest_ionisation_energies": [9e-15, 1e-14]}, "kT = 5 eV": {"value": 3.2e-14, "with_the_methods'_highest_and_lowest_ionisation_energies": [3.1e-14, 3.4e-14]}, "kT = 10 eV": {"value": 9.5e-14, "with_the_methods'_highest_and_lowest_ionisation_energies": [9.2e-14, 9.8e-14]}}, "on_G₀W₀'s_levels": {"G₀W₀_levels_[binding_eV,kinetic_eV,electrons,make-up]": [[6.0, 10.4, 1, "87% Zr 5s"], [6.5, 14.0, 1, "80% Zr 5s"], [7.1, 39.0, 1, "96% Zr 4d"], [12.7, 57.2, 4, "88% O 2p"], [17.4, 58.5, 2, "68% O 2p"], [30.4, 75.2, 2, "70% O 2s"], [36.9, 41.5, 2, "100% Zr 4p"], [38.2, 41.3, 4, "96% Zr 4p"], [61.0, 27.9, 2, "99% Zr 4s", "DFT's"], [523.4, 793.8, 2, "100% O 1s", "DFT's"]], "BEB_cross_section_Å²": {"8 eV": 1.39, "10 eV": 2.88, "12 eV": 4.01, "15 eV": 5.41, "20 eV": 7.04, "30 eV": 8.55, "50 eV": 9.22, "70 eV": 9.03, "100 eV": 8.37, "200 eV": 6.35, "500 eV": 3.65, "1000 eV": 2.2}, "its_peak": {"eV": 52, "Å²": 9.22}, "BEB_rate_coefficient_for_Maxwellian_electrons_m³_per_s": {"kT = 2 eV": 3.1e-15, "kT = 3 eV": 1.2e-14, "kT = 5 eV": 3.9e-14, "kT = 10 eV": 1.1e-13}, "agreement": "Its first level, at 6.00 eV, is 3% below ωB97M-V's vertical ionisation energy without its spin–orbit shift. Its peak is 17% above that on Hartree–Fock's levels, and its rate at kT = 3 eV is 23% above theirs."}, "in_ωB97M-V": {"dipole_moment_D": 0.81, "mean_polarisability_Å³": 17.5}, "atoms_in_ωB97X-D3(BJ)_Å": "Zr 0.000 0.000 0.000; O -0.086 -0.962 1.602; H -0.132 -1.455 2.418", "notes_on_the_results": {"doubts": ["In the reference determinant of B2GP-PLYP-D3(BJ), Zr(OH) is a mixture of spins (⟨S²⟩ is 0.98, against 0.75 for a pure doublet), which makes B2GP-PLYP-D3(BJ) less sure."]}, "run_times": ["ωB97X-D3(BJ) relaxations of a neutral species, with its vibrations, and its single points in four functionals and with spin–orbit coupling, and its ions at that structure, its Hartree–Fock orbitals and its dipole in small fields, in PySCF (3 atoms): 266 s on 4 vCPUs (AMD EPYC).", "ωB97X-D3(BJ) single points of a neutral and its cation, with the neutral's Hartree–Fock orbitals and G0W0 levels, in PySCF (3 atoms): 12 s on 4 vCPUs (Intel Xeon)."]}